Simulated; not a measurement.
{"formula": "C13H18N4O2", "space_group": "P-1", "property": "refractive index and optical absorption", "method": {"name": "r²SCAN+rVV10 by independent particles, moved to HSE06's gap, without excitons, local fields, phonons or spin–orbit coupling", "program": "dft", "known_error": "In our tests on three crystals of molecules or rare-gas atoms the refractive index was 6 to 9% too high, partly because their relaxed cells are denser than the measured ones."}, "notes": ["Local fields, which are strong in a molecule or a molecular ion, would lower the index most along its bonds, and can halve the birefringence, though they hardly changed a carbonate's.", "The onsets rest on HSE06's gap, which is too narrow in such crystals, and leave out excitons, which lower a real edge and so take back much of that error, or reverse it. In our two tests, that gap lay 0.3 and 0.4 eV above the measured edge of absorption.", "Coordinates of k are in the reciprocal axes of the conventional cell.", "The remaining notes are on the crystal's structure and ground state.", "In a crystal of molecules, the gap in r²SCAN+rVV10 was typically 35 to 45% narrower than by G₀W₀ in our tests."], "structure": {"cell": {"a": 7.64, "b": 9.395, "c": 9.617, "alpha": 71.02, "beta": 76.61, "gamma": 75.51}, "sites": [["C", "2i", 0.0225, 0.0774, 0.2877], ["C", "2i", 0.0069, 0.3119, 0.6255], ["C", "2i", 0.1107, 0.7074, 0.236], ["C", "2i", 0.1772, 0.2304, 0.6582], ["C", "2i", 0.2226, 0.0337, 0.3007], ["C", "2i", 0.2234, 0.7151, 0.6989], ["C", "2i", 0.2317, 0.421, 1.0116], ["C", "2i", 0.2775, 0.5549, 0.6792], ["C", "2i", 0.2916, 0.0662, 0.8948], ["C", "2i", 0.306, 0.651, 0.2036], ["C", "2i", 0.3566, 0.2057, 0.5609], ["C", "2i", 0.4086, 0.4028, 0.9097], ["C", "2i", 0.4181, 0.6723, 0.0625], ["H", "2i", -0.0017, 0.0849, 0.1777], ["H", "2i", 0.0257, 0.6247, 0.4835], ["H", "2i", 0.0563, 1.0032, 0.6289], ["H", "2i", 0.1389, 0.3553, 0.9996], ["H", "2i", 0.1576, 0.5004, 0.7162], ["H", "2i", 0.1623, 0.5409, 0.991], ["H", "2i", 0.2438, 0.0264, 0.4114], ["H", "2i", 0.2213, -0.0045, 0.9952], ["H", "2i", 0.2774, 0.9215, 0.2813], ["H", "2i", 0.2552, 0.3812, 0.1266], ["H", "2i", 0.3002, 0.1162, 0.2186], ["H", "2i", 0.324, 0.5632, 0.5605], ["H", "2i", 0.3443, 0.2652, 0.4449], ["H", "2i", 0.3737, 0.1299, 0.923], ["H", "2i", 0.3809, -0.008, 0.8302], ["H", "2i", 0.3778, 0.7299, 0.9548], ["H", "2i", 0.4086, 0.0835, 0.5719], ["H", "2i", 0.4595, 0.2494, 0.5895], ["O", "2i", 0.0469, 0.7715, 0.6888], ["O", "2i", 0.3257, 0.7826, 0.7205], ["N", "2i", 0.0193, 0.7951, 0.1244], ["N", "2i", 0.1547, 0.1685, 0.8083], ["N", "2i", 0.4033, 0.5687, 0.3126], ["N", "2i", 0.4231, 0.4619, 0.7592]], "relaxed_in": "r²SCAN+rVV10", "starting_structure": "a measured one from the Crystallography Open Database"}, "values": {"refractive_index_at_long_wavelengths": 1.7, "electronic_permittivity": 2.9, "refractive_index_at_589_nm": 1.73, "refractive_index_at_589_nm_by_polarisation": {"at 12° from b": 1.57, "nearly perpendicular to the ab plane": 1.73, "at 26° from a": 1.89}, "birefringence_at_long_wavelengths": 0.285, "birefringence_at_589_nm": 0.322, "abbe_number": 30, "onset_of_direct_absorption_at_1_per_μm_eV": 4.85, "onset_above_band_gap_eV": 0.01, "onset_of_direct_absorption_at_10_per_μm_eV": 4.87, "direct_absorption_at_589_nm_per_μm": 0, "efficiency_of_an_ideal_solar_cell_0.5_μm_thick_by_direct_absorption_percent": 0.0}, "ground_state": {"method": "r²SCAN+rVV10", "program": "dft", "energy_above_hull_meV_per_atom": 189, "magnetic_order": "none"}, "notes_on_the_results": {"notes": ["Every transition is moved up by 0.89 eV, which makes the least direct gap 4.85 eV, as in HSE06. That is also its band gap.", "The transition across r²SCAN+rVV10's least direct gap, at the zone-boundary point k = (0.5, 0, 0.5), is allowed: its Kane energy 2|p|²/m is 1.30 eV, as a mean over polarisations. That is summed over the 2 transitions within about 0.03 eV of the lowest. Another strong transition lies only 0.08 eV higher, and isn't counted.", "Some polarisation reaches 1 per μm at 4.85 eV, and at 5.35 eV all of them do, a spread of 0.49 eV. The first polarisation lies at 31° from a and the last at 18° from c, 87° apart.", "Up to 12 eV, the mean ε₂, smoothed by 0.1 eV, has peaks of 2.9 at 5.0 eV, 2.4 at 6.4 eV and 1.6 at 7.8 eV.", "The remaining notes are on the crystal's structure and ground state.", "Its volume ends 8% smaller than in the measured structure from which it began. The calculation leaves out thermal and zero-point expansion."]}, "run_times": {"this_property": ["HSE06 single point with band energies (74 atoms, 8 k-points, bands at 6 k-points): 70 s on 16 vCPUs (Intel Xeon).", "r²SCAN+rVV10 single point with independent-particle optics (74 atoms, 36 k-points, 265 bands, k·p interpolation between the k-points): 29 s on 16 vCPUs (AMD EPYC).", "r²SCAN+rVV10 single point with independent-particle optics (74 atoms, 36 k-points, 1 k-point for the optics, 106 empty bands): 53 s on 16 vCPUs (Intel Xeon).", "Together these used 41 vCPU-minutes."]}}